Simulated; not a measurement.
{"formula": "CaCoGa2", "space_group": "Cmcm", "property": "altermagnetism and spin splitting", "method": {"name": "r²SCAN", "program": "dft", "known_error": "Its classing of a given order agreed with a second analysis for all 137 antiferromagnets in our tests, so it is as sure as the calculated order and structure."}, "notes": ["The remaining notes are on the crystal's structure and ground state.", "r²SCAN puts the magnetic metals Cr, Fe and Co too low in energy beside many of their compounds, so one that has been made can seem unstable, most of all where that element is among its competing phases."], "caution": "The crystal's structure or ground state is in some doubt; see the notes after the results.", "values": {"is_altermagnet": false, "largest_spin_moment_within_a_sphere_μB": 0.76}, "structure": {"cell": {"a": 4.014, "b": 10.526, "c": 6.86}, "sites": [["Ca", "4c", 0, 0.0551, 0.25], ["Co", "4c", 0, 0.7828, 0.25], ["Ga", "8f", 0, 0.3313, 0.059]], "relaxed_in": "r²SCAN", "starting_structure": "a calculated one from the Alexandria database"}, "ground_state": {"method": "r²SCAN", "program": "dft", "energy_above_hull_meV_per_atom": 125, "magnetic_order": "antiferromagnetic"}, "notes_on_the_results": {"notes": ["In the calculated order, spins are parallel out to 4.01 Å, and opposed in all of the Co–Co pairs at 4.03 Å and in none at 5.63 Å. The real crystal's pattern can be another.", "It isn't an altermagnet, since an inversion takes one spin's atoms to the other's, which makes the two spins' bands the same at every k-point. None of the orders that were searched is one.", "The remaining notes are on the crystal's structure and ground state.", "DFT often gives a metal weak moments that the real one lacks, so this one's may not be real."]}}